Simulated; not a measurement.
{"formula": "Ta6CoAs2", "space_group": "P-62m", "property": "electric field gradients and quadrupole couplings", "method": {"name": "r²SCAN", "program": "dft", "known_error": "In our tests on 74 crystals, 83 quadrupole couplings of various elements lay typically 10% from the measured ones, and within 25% four times in five, though small ones can be far off."}, "notes": ["The gradients are for atoms at rest. Vzz is the tensor's principal value of largest size. A coupling is the size of eQVzz/h, for the isotope's tabulated quadrupole moment Q (Stone, IAEA, INDC(NDS)-0833, 2021). A site's number counts its element's sites in the structure's order.", "Spin–orbit coupling is left out, which can move the gradients at and beside Ta. In our tests it moved some heavy elements' by next to nothing, and Bi's in Bi₂Se₃ by over half.", "The remaining notes are on the crystal's structure and ground state.", "r²SCAN puts the magnetic metals Cr, Fe and Co too low in energy beside many of their compounds, so one that has been made can seem unstable, most of all where that element is among its competing phases."], "caution": "Some of these results are doubtful; see the notes after them.", "values": {"sites": {"Ta1": {"Vzz_1e21_V_per_m2": -27.0, "asymmetry": 0.77, "isotope": "181Ta", "quadrupole_coupling_size_MHz": 2073, "highest_NQR_line_MHz": 416}, "Ta2": {"Vzz_1e21_V_per_m2": 10.9, "asymmetry": 0.19, "isotope": "181Ta", "quadrupole_coupling_size_MHz": 834, "highest_NQR_line_MHz": 178}, "Co": {"Vzz_1e21_V_per_m2": -4.31, "asymmetry": 0.0, "isotope": "59Co", "quadrupole_coupling_size_MHz": 43.8, "highest_NQR_line_MHz": 9.38}, "As": {"Vzz_1e21_V_per_m2": 0.16, "asymmetry": 0.0, "Vzz_axis": "along c", "isotope": "75As", "quadrupole_coupling_size_MHz": 1.23, "highest_NQR_line_MHz": 0.615}}}, "structure": {"cell": {"a": 7.01, "c": 3.454}, "sites": [["Ta", "3f", 0.4081, 0, 0], ["Ta", "3g", 0.753, 0, 0.5], ["Co", "1a", 0, 0, 0], ["As", "2d", "1/3", "2/3", 0.5]], "relaxed_in": "r²SCAN", "starting_structure": "a calculated one from the Alexandria database"}, "ground_state": {"method": "r²SCAN", "program": "dft", "energy_above_hull_meV_per_atom": 98, "magnetic_order": "none"}, "notes_on_the_results": {"notes": ["At As, a coarser mesh of k-points changes the gradient by 5%.", "By Löwdin's projections, As's p orbital along the axis of Vzz holds 1.24 electrons, and the two across it 1.24 each on average. These counts move charge from anions to cations, so they compare only between sites with like neighbours, and to about 0.03 electron. In our tests an imbalance of under 0.2 electron followed the gradient poorly.", "At Ta1, Ta2 and Co, a coarser mesh of k-points may change the gradient by up to a quarter, or by 0.04 × 10²¹ V/m² where it is small."]}, "run_times": {"this_property": ["r²SCAN single point with electric field gradients (9 atoms, 3,456 k-points): 20 s on 16 vCPUs (AMD EPYC).", "r²SCAN single point with electric field gradients (9 atoms, 1,458 k-points): 41 s on 4 vCPUs (AMD EPYC).", "r²SCAN single point (9 atoms, 686 k-points): 29 s on 4 vCPUs (AMD EPYC).", "Together these used 10 vCPU-minutes."]}}